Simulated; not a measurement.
{"formula": "Nb2Ir2SnSi", "space_group": "Pm", "property": "Bader charges", "method": {"name": "r²SCAN, with Bader's analysis of the density", "program": "our DFT code", "known_error": "In our tests on over 100 crystals, our DFT code's and VASP's mean charges of an element differed by 0.01 e in the median, and by about 0.3 e at most, in perchlorates, where our DFT code's match a calculation with all the electrons."}, "notes": ["Sites are numbered by element in the order of the structure's list, and are given only where an element's atoms differ by 0.05 e or more.", "A Bader charge is not an oxidation state: in a salt it's usually smaller, and in an alloy it also counts how the atoms share the space.", "Our own script averages the atoms' charges, and gives any maximum of the density on a bond between two like atoms of a non-metal or metalloid to those atoms.", "The values leave out spin–orbit coupling.", "The remaining notes are on the crystal's structure and ground state.", "In an intermetallic compound, boride, carbide or silicide of a transition metal, the gap in r²SCAN can be too wide as well as too narrow."], "structure": {"cell": {"a": 10.498, "b": 4.282, "c": 10.522, "beta": 109.45}, "sites": [["Nb", "1a", 0, 0, 0], ["Nb", "1a", 0.2432, 0, 0.7534], ["Nb", "1a", 0.4925, 0, 0.4867], ["Nb", "1a", 0.7508, 0, 0.2469], ["Nb", "1b", 0.1212, 0.5, 0.3643], ["Nb", "1b", 0.3693, 0.5, 0.1213], ["Nb", "1b", 0.6265, 0.5, 0.8762], ["Nb", "1b", 0.8677, 0.5, 0.621], ["Ir", "1a", 0.0012, 0, 0.2412], ["Ir", "1a", 0.2409, 0, 0.9995], ["Ir", "1a", 0.497, 0, 0.7476], ["Ir", "1a", 0.7358, 0, 0.4866], ["Ir", "1b", 0.1182, 0.5, 0.6341], ["Ir", "1b", 0.3682, 0.5, 0.3593], ["Ir", "1b", 0.6334, 0.5, 0.1306], ["Ir", "1b", 0.8802, 0.5, 0.8806], ["Sn", "1a", 0.498, 0, 0], ["Sn", "1a", 0.7474, 0, 0.7458], ["Sn", "1a", 0.9966, 0, 0.4961], ["Sn", "1b", 0.3682, 0.5, 0.6186], ["Si", "1a", 0.2462, 0, 0.2438], ["Si", "1b", 0.1199, 0.5, 0.8749], ["Si", "1b", 0.6211, 0.5, 0.3676], ["Si", "1b", 0.8748, 0.5, 0.1221]], "relaxed_in": "r²SCAN", "starting_structure": "a calculated one from the Open Quantum Materials Database"}, "values": {"mean_charges_e": {"Nb": 1.46, "Ir": -1.77, "Sn": 0.32, "Si": 0.3}, "charges_of_unlike_sites_e": {"Nb1": 1.52, "Nb2": 1.45, "Nb3": 1.46, "Nb4": 1.49, "Nb5": 1.44, "Nb6": 1.47, "Nb7": 1.41, "Nb8": 1.41, "Si1": 0.29, "Si2": 0.32, "Si3": 0.31, "Si4": 0.26}, "mean_basin_volumes_Å3": {"Nb": 14.3, "Ir": 23.8, "Sn": 19.7, "Si": 15.6}}, "ground_state": {"method": "r²SCAN", "program": "our DFT code", "energy_above_hull_meV_per_atom": 68, "magnetic_order": "none"}, "run_times": {"this_property": ["Our DFT code, r²SCAN single point with Bader charges (24 atoms, 84 k-points): 73 s on 16 vCPUs (Intel Xeon)."]}}